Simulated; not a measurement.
{"formula": "Y8Pd2Au", "space_group": "C2/m", "property": "magnetic ground state among collinear orders", "method": {"name": "r²SCAN", "program": "dft", "known_error": "On metals with no moment on V to Ni or in an f shell in our tests, it told rightly whether a magnet has a net moment or is an antiferromagnet in 4 of 7, gave moments to 7 of 18 that have no magnetic order, and made weak magnets' moments several times too large. Its competing phases and elements may have used any of our builds. Put on one zero, their energies agreed within 0.13 meV per atom in nine of ten, but about one magnetic run in fifty ended in another state."}, "notes": ["The moments are spins alone, and a site's is that within a sphere whose radius is about 0.4 of its atom's shortest bond.", "A label such as Y1 counts that element's sites, in the structure's order.", "The values with spin–orbit coupling rest on a further run, with no atom moved and the spins started along c. All the others leave it out."], "caution": "Some of these results are doubtful; see the notes after them.", "structure": {"cell": {"a": 17.877, "b": 5.144, "c": 6.775, "beta": 106.83}, "sites": [["Y", "4i", 0.0916, 0, 0.4577], ["Y", "4i", 0.1721, 0, 0.9879], ["Y", "4i", 0.2969, 0, 0.6658], ["Y", "4i", 0.4658, 0, 0.2133], ["Pd", "4i", 0.32, 0, 0.2729], ["Au", "2a", 0, 0, 0]], "relaxed_in": "r²SCAN", "starting_structure": "a calculated one from the Alexandria database"}, "values": {"magnetic_order": "ferromagnetic", "kind_of_order_is_decided_in_this_method": true, "net_moment_μB_per_formula_unit": 0.73, "magnetisation_T": 0.029, "site_moments_μB": {"Y1": 0.13, "Y4": 0.05}, "spin_polarisation_at_fermi_level_percent": -3, "with_spin_orbit": {"net_spin_moment_μB_per_formula_unit": 0.66}, "without_it_on_the_same_k_points": {"net_spin_moment_μB_per_formula_unit": 0.59}, "list_of_orders": [{"order": "parallel spins", "energy_meV_per_magnetic_atom": 0}, {"order": "no moments", "energy_meV_per_magnetic_atom": 15.4}]}, "ground_state": {"method": "r²SCAN", "program": "dft", "energy_above_hull_meV_per_atom": 67}, "notes_on_the_results": {"notes": ["By their coarse meshes of k-points, the list's energies can be several meV off.", "The polarisation is averaged over about 0.1 eV, and is negative since it favours the minority spin.", "DFT often gives a metal weak moments that the real one lacks, so this one's may not be real.", "This is the lowest state found from 11 collinear starts. The list's distances and energies, per magnetic atom, are from rougher runs with fewer k-points, on the structure relaxed from parallel spins. With the full k-points, and relaxed only where that promised a gain, the best other state lies 15.1 meV per magnetic atom higher. The atoms that count as magnetic here are 1/4 of the Y."]}}